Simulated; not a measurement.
{"formula": "Rb4Th2(P2Se6)3", "space_group": "P-1", "property": "point defect", "of": {"defect": "N on Se's site", "site": ["Se", "2i", 0.1105, 0.2711, 0.8271]}, "method": {"name": "r²SCAN+rVV10 supercell at one k-point, searched from several starting structures in PBEsol, corrected for its size, and set against HSE06's band edges", "program": "VASP 6.6.1, with our DFT code for the band edges and the permittivity, and pydefect 0.10.1 for the correction", "known_error": "Twenty-four acceptors' levels were 0.26 eV from measured ones on average, and mostly too deep, and localised holes were up to 0.8 eV too deep; formation energies were 0.5 eV off for Schottky and Frenkel pairs, nearly all in halides, and a like calculation of neutral oxygen vacancies was 0.8 eV off."}, "notes": ["N₂ is taken as no richer than at 1000 K and 1 bar, and all else is at 0 K.", "The remaining notes are on the crystal's structure and ground state.", "A measured crystal that otherwise matches it is reported with a distortion to a lower symmetry, which the calculated one lacks.", "The gap in r²SCAN+rVV10 is typically 20 to 30% too narrow, by our tests."], "caution": "Some of these results are doubtful; see the notes after them.", "values": {"host_band_gap_eV": 2.33, "stable_charges": [1, 0, -1], "transition_levels": [{"charges": "+1/0", "above_valence_band_eV": null, "below_conduction_band_eV": null}, {"charges": "0/-1", "above_valence_band_eV": 0.68, "below_conduction_band_eV": 1.66, "kind": "hole localised at the defect"}], "formation_energy_with_fermi_level_at_valence_band_top_eV": {"+1": 1.74, "0": 1.82, "-1": 2.49}, "formation_energy_with_fermi_level_in_mid_gap_eV": 1.32, "growth_for_these_energies": {"favours_the_defect": "most", "chemical_potentials_from_elements_at_0_K_eV": {"N": -1.03, "Se": -0.38}, "in_equilibrium_with": ["N₂ gas at 1000 K and 1 bar", "elemental P", "solid Rb₄P₂Se₆ (structure by analogy)", "solid Rb₂Th₇Se₁₅"]}, "unpaired_electrons": {"+1": 0, "0": 1, "-1": 0}, "capture_of_a_carrier": {"charge_before": 0, "captures": "electron", "zero_phonon_line_eV": 1.66, "relaxation_energy_eV": 0.59, "mean_phonon_energy_meV": 26, "huang_rhys_factor": null, "classical_barrier_to_nonradiative_capture_eV": 0.48, "emission_peak_if_radiative_eV": 1.07, "emission_width_at_300_K_eV": 0.43}}, "structure": {"cell": {"a": 10.3, "b": 10.546, "c": 16.693, "alpha": 90.4, "beta": 107.74, "gamma": 91.85}, "sites": [["Rb", "2i", 0.0239, 0.2521, 0.0321], ["Rb", "2i", 0.2585, 0.3186, 0.3705], ["Rb", "2i", 0.296, 0.8296, 0.6522], ["Rb", "2i", 0.4541, 0.7394, 0.9597], ["Th", "2i", 0.1948, 0.7755, 0.2784], ["Th", "2i", 0.2266, 0.2813, 0.6705], ["P", "2i", 0.0444, 0.9579, 0.7739], ["P", "2i", 0.0704, 0.5764, 0.4906], ["P", "2i", 0.2154, 0.085, 0.8512], ["P", "2i", 0.2739, 0.5695, 0.1218], ["P", "2i", 0.4599, 0.4948, 0.2152], ["P", "2i", 0.4911, 0.9285, 0.4466], ["Se", "2i", 0.0053, 0.9419, 0.351], ["Se", "2i", 0.0126, 0.2454, 0.4858], ["Se", "2i", 0.0313, 0.5647, 0.3518], ["Se", "2i", 0.0996, 0.7644, 0.7789], ["Se", "2i", 0.1105, 0.2711, 0.8271], ["Se", "2i", 0.1139, 0.0019, 0.1673], ["Se", "2i", 0.1237, 0.5171, 0.1871], ["Se", "2i", 0.2448, 0.4886, 0.0001], ["Se", "2i", 0.2734, 0.0296, 0.9793], ["Se", "2i", 0.2725, 0.5155, 0.5657], ["Se", "2i", 0.2945, 0.1129, 0.5379], ["Se", "2i", 0.2959, 0.7768, 0.1279], ["Se", "2i", 0.3574, 0.4507, 0.8195], ["Se", "2i", 0.3692, 0.7668, 0.4687], ["Se", "2i", 0.3741, 0.0831, 0.7886], ["Se", "2i", 0.3789, 0.0112, 0.3269], ["Se", "2i", 0.4181, 0.2947, 0.2186], ["Se", "2i", 0.468, 0.6175, 0.3277]], "relaxed_in": "r²SCAN+rVV10", "starting_structure": "a measured one from the Crystallography Open Database"}, "ground_state": {"method": "r²SCAN+rVV10", "program": "our DFT code", "energy_above_hull_meV_per_atom": 0, "magnetic_order": "none"}, "notes_on_the_results": {"notes": ["Charges from +1 to −1 were calculated, in a supercell of 60 atoms whose images lie 10.3 Å apart. There, at one mean-value k-point, away from Γ, VASP relaxed twelve defect structures with PBEsol, and then, with r²SCAN+rVV10, the best at each charge that the defect held. A relaxation stops, often at its first step in the second functional, once it is predicted to gain under 4 meV more in the first or 8 meV in the second, and that gain is counted. One that runs out of steps may have up to 50 meV left. The size correction (after Kumagai and Oba) uses a static permittivity of 9.2 to 11.9 by axis. Of three sites it is on the one that is lowest at a charge of −1, by 0.11 and 1.08 eV in PBEsol. Its other charges were started only there, and on another site its levels may differ. Of the 36 sites that Se has, only three were calculated.", "Aligned by the mean electrostatic potential, HSE06's valence-band top lies 0.29 eV below r²SCAN+rVV10's, and its conduction-band bottom 0.26 eV above r²SCAN+rVV10's, whose gap is 1.78 eV with the supercell's settings. These values leave out spin–orbit coupling, which hardly changes the ground state's gap. Unless it is said below, a deep level stays put while those edges move, so its depth changes by that edge's shift.", "The level (+1/0) isn't settled, since if the localised hole comes out too deep, it comes out too near the valence band. The crossing (+1/−1) doesn't depend on that, and lies 0.38 eV above the valence-band top. At the level (0/−1) the hole is localised on a pair of Se that were 3.73 Å apart. Its energy is taken from the orbital that it empties, in the distorted cell with that orbital filled, since r²SCAN would spread it out, and moves with the valence-band top from r²SCAN to HSE06.", "At a charge of −1, it has 1 P at 1.62 Å, where Se had 1 P at 2.25 Å, and lies 0.9 Å off the site, and one Se atom has moved 0.7 Å towards the defect's site. At a charge of +1, it has 1 P at 1.67 Å and 1 Se at 1.90 Å, where Se had 1 P at 2.25 Å, and lies 1.3 Å off the site, and 3 Se atoms have moved 0.8 to 0.9 Å off their sites. At a charge of 0 the defect has the localised hole. It is shared by two Se, which close from 3.73 to 3.21 Å and hold 46% and 29% of its orbital.", "At a charge of 0 the defect can capture an electron from the conduction-band bottom, which frees 1.66 eV. The atoms then move, by 8.2 amu^½ Å in mass-weighted distance, and give 0.59 eV to phonons, so the emission peaks at 1.07 eV. Of that relaxation, 0.12 eV is the correction for the cell's size, mostly for the ions' polarisation beyond it. The motion and its forces are only those within the cell. By the forces that set off that motion, the phonons' mean energy is 26 meV, and so the Huang–Rhys factor is 23. That makes the band 0.29 eV wide at half its height in the cold, and 0.43 eV at 300 K. The two states' parabolas cross 0.48 eV up, which is the classical barrier to capture without light. Any error in HSE06's gap passes into these energies. Stiff modes rule the phonons' mean energy, and far softer ones the atoms' motion, so that Huang–Rhys factor can't be trusted. The electron is taken from its band's edge, though by this method it first traps itself in this crystal, by perhaps 0.33 eV, which would lower the zero-phonon line by as much. In our tests in GaN, this method's emission peaks were 0.15 to 0.9 eV too low.", "Much of the conduction-band bottom lies on Th, whose 5f levels r²SCAN+rVV10 misplaces, so the defect's levels are less sure than usual.", "By this method a hole also traps itself in the perfect crystal, by perhaps 0.20 eV, so no more than the rest of its depth binds it to the defect.", "These numbers aren't settled, and are only for information. Counted from the valence-band top, the runs put the level (+1/0) at 0.08 eV.", "The charge 0 is stable by only 0.30 eV, which is within this method's error, so it may not be stable at all. Only the nearest neighbours are listed, so longer bonds may be left out.", "The remaining notes are on the crystal's structure and ground state.", "The crystal's relaxation began in space group P1 with 60 atoms in the primitive cell, and ended within 0.03 Å of the higher symmetry of space group P-1."]}, "run_times": {"this_property": ["Our DFT code, r²SCAN single point (60 atoms, 9 k-points): 5 s on one H100 GPU.", "Our DFT code, r²SCAN single point (60 atoms, 24 k-points): 73 s on 16 vCPUs (Intel Xeon).", "Our DFT code, r²SCAN single point with band energies, 4 runs (60 atoms): from 32 s (12 k-points, bands at 4 k-points) to 3.4 min (9 k-points, bands at 15 k-points) on 16 vCPUs (AMD EPYC), summing to 7.5 min.", "Our DFT code, HSE06 single point with band energies (60 atoms, 4 k-points, bands at 3 k-points): 37 min on 32 vCPUs (AMD EPYC).", "Our DFT code, r²SCAN DFPT Γ-point phonons, permittivity and Born charges with their ground state (60 atoms, 12 k-points, further k-points of its own for the field's response): 35 s on one H100 GPU.", "pydefect, finite-size charge corrections, 36 runs: 2 to 5 s each on 4 vCPUs, summing to 1.7 min.", "Its runs, timed or not, include those on the perfect crystal, and any on an element, but not those behind its hull of competing phases."]}}